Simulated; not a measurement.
{"material": "amorphous Al₂Sr₂O₅ on SiGe", "family": "amorphous insulators on silicon, germanium and other cubic channels", "design": {"channel": "SiGe", "host": "Sr", "guest": "Al", "share": 0.5, "nitrogen": 0}, "what": "one periodic stack of amorphous Al₂Sr₂O₅ and SiGe(001), with two interfaces", "formula": "Al28Sr28Ge44O86Si44", "method": "A stack is periodic, with two abrupt interfaces on SiGe(001), and has no native oxide, interlayer, hydrogen or fixed charge. The insulator has just enough extra anions to take the electrons of the faces' cut bonds. The channel is an unstrained, ordered cell of eight atoms, and not a random alloy. The insulator was melted and quenched between the faces by the learned potential PET-MAD, with every mass set to 25 u, under restraints that keep the channel whole, its back bonds free of anions, the anions apart and the film unpolarised. Then r²SCAN relaxed it for up to about eight steps at one k-point, with the channel's inner planes held, and lined up the two sides by the potentials at their atoms. The insulator's edges are medians over 6 cells of the glass alone, which PET-MAD quenched and r²SCAN relaxed. They are from PBE0 with 1/ε∞ of exact exchange, in one snapshot of PET-MAD's zero-point and 300 K vibrations. The channel's edges are HSE06's at r²SCAN's lattice, with the valence edge raised as spin–orbit coupling raises r²SCAN's. The code is our DFT code, but for the channel's lattice and spin–orbit shift and the glass's ε∞, which are VASP's.", "check_against_measurements": {"summary": "This method failed its check, against internal photoemission from one group on 12 channels and photoemission from seven groups on silicon. Between channels, a change in the insulator's conduction edge over the channel's valence edge was 0.68 eV off (root mean square), where 0.5 was allowed and predicting no change gives 0.70. A change of insulator was 0.69 eV off for electrons, against 0.64, and 0.87 for holes, against 0.92. Without silica, both were about twice as far off as predicting no change. Against internal photoemission, the conduction edges of insulators other than silica lay 0.5 eV too low on silicon, on average, and 0.5 eV too high on germanium. Barriers for holes were 0.7 eV too high on average, and Al₂O₃'s and HfO₂'s on silicon 0.9 to 2.3 eV too high. Nine of the alloy channels weren't compared, SiGe among them. The channel's gap, which the barrier for electrons subtracts, is unchecked, as are the density, the permittivity and the bonds.", "properties": {}}, "caveats": ["The potential feels no long-range field, and it sets where the ions near the interface end up, and so the interface's dipole. Melting eight pairs again in r²SCAN moved their mean barriers by up to 0.7 eV, and the standard errors leave that out.", "A stack has a gap if r²SCAN gives it over 0.3 eV at its one k-point. The others are averaged in, and the mean is unsound if they are the majority.", "By our own rule, a cell is partly crystallised if its cations' strongest Bragg peak is over half a perfect crystal's. Glassy ones have 0.15 to 0.4 of it, and some lie between.", "The hybrid's gaps of these glasses can miss those of real films by about 2 eV either way. Silica's is 9.9 eV against a measured 8.9 (Afanas'ev and Stesmans, 2000)."], "this_stack": {"electron_barrier_ev": 2.104, "hole_barrier_ev": 3.162, "r2scan_gap_at_one_k_point_ev": 0.957}, "mean_of_all_stacks": {"electron_barrier_ev": 2.245, "hole_barrier_ev": 3.019, "percent_with_a_gap": 80.0}, "partly_crystallised": false, "strongest_bragg_peak_of_the_cations": 0.154, "mean_atom_of_the_channel_faces": {"bonds_to_insulator_anions": 2.0, "bonds_to_insulator_cations": 0.0, "bonds_along_the_face": 0.0, "share_with_under_four_bonds": 0.0}, "largest_force_left_ev_angstrom": 0.171, "quench_ps": 14.1, "structure_from_learned_potential": {"lattice_angstrom": [[11.106, 0.0, 0.0], [0.0, 11.106, 0.0], [0.0, 0.0, 33.882]], "sites_fractional": [["Si", 0.9871, 0.9939, 0.408], ["Ge", 0.2812, 0.2808, 0.4077], ["Si", 0.0178, 0.5115, 0.4086], ["Ge", 0.218, 0.7358, 0.4102], ["Si", 0.5204, 0.0127, 0.4138], ["Ge", 0.7225, 0.2378, 0.414], ["Si", 0.4895, 0.4879, 0.4123], ["Ge", 0.7772, 0.7754, 0.4169], ["Si", 0.1255, 0.3783, 0.3677], ["Ge", 0.3864, 0.1218, 0.3703], ["Si", 0.1149, 0.8769, 0.3671], ["Ge", 0.3807, 0.6293, 0.3725], ["Si", 0.6153, 0.3756, 0.3693], ["Ge", 0.8732, 0.1321, 0.3708], ["Si", 0.6263, 0.8764, 0.3729], ["Ge", 0.8784, 0.6281, 0.3709], ["Si", 0.0031, 0.2501, 0.3288], ["Ge", 0.2483, 0.0022, 0.3291], ["Si", 0.9996, 0.7487, 0.3271], ["Ge", 0.2517, 0.5064, 0.3284], ["Si", 0.5032, 0.2484, 0.3275], ["Ge", 0.7473, 0.0019, 0.3293], ["Si", 0.5052, 0.7516, 0.3304], ["Ge", 0.7465, 0.5014, 0.3298], ["Si", 0.1223, 0.125, 0.2868], ["Ge", 0.3778, 0.375, 0.2868], ["Si", 0.1223, 0.625, 0.2868], ["Ge", 0.3778, 0.875, 0.2868], ["Si", 0.6223, 0.125, 0.2868], ["Ge", 0.8778, 0.375, 0.2868], ["Si", 0.6223, 0.625, 0.2868], ["Ge", 0.8778, 0.875, 0.2868], ["Si", 0.0027, 0.0, 0.2458], ["Ge", 0.2472, 0.25, 0.2458], ["Si", 0.0027, 0.5, 0.2458], ["Ge", 0.2472, 0.75, 0.2458], ["Si", 0.5027, 0.0, 0.2458], ["Ge", 0.7472, 0.25, 0.2458], ["Si", 0.5027, 0.5, 0.2458], ["Ge", 0.7472, 0.75, 0.2458], ["Si", 0.1223, 0.375, 0.2049], ["Ge", 0.3778, 0.125, 0.2049], ["Si", 0.1223, 0.875, 0.2049], ["Ge", 0.3778, 0.625, 0.2049], ["Si", 0.6223, 0.375, 0.2049], ["Ge", 0.8778, 0.125, 0.2049], ["Si", 0.6223, 0.875, 0.2049], ["Ge", 0.8778, 0.625, 0.2049], ["Si", 0.0027, 0.25, 0.1639], ["Ge", 0.2472, 0.0, 0.1639], ["Si", 0.0027, 0.75, 0.1639], ["Ge", 0.2472, 0.5, 0.1639], ["Si", 0.5027, 0.25, 0.1639], ["Ge", 0.7472, 0.0, 0.1639], ["Si", 0.5027, 0.75, 0.1639], ["Ge", 0.7472, 0.5, 0.1639], ["Si", 0.1223, 0.125, 0.1229], ["Ge", 0.3778, 0.375, 0.1229], ["Si", 0.1223, 0.625, 0.1229], ["Ge", 0.3778, 0.875, 0.1229], ["Si", 0.6223, 0.125, 0.1229], ["Ge", 0.8778, 0.375, 0.1229], ["Si", 0.6223, 0.625, 0.1229], ["Ge", 0.8778, 0.875, 0.1229], ["Si", 0.0034, 0.0073, 0.0824], ["Ge", 0.2477, 0.2443, 0.0821], ["Si", 0.008, 0.4965, 0.083], ["Ge", 0.2494, 0.7496, 0.0809], ["Si", 0.5092, 0.9995, 0.0824], ["Ge", 0.7416, 0.254, 0.0803], ["Si", 0.5037, 0.5065, 0.0796], ["Ge", 0.7485, 0.7484, 0.081], ["Si", 0.116, 0.3633, 0.0413], ["Ge", 0.3972, 0.1357, 0.0437], ["Si", 0.1356, 0.8928, 0.0434], ["Ge", 0.3866, 0.6382, 0.0363], ["Si", 0.6262, 0.3878, 0.0368], ["Ge", 0.8832, 0.1363, 0.041], ["Si", 0.627, 0.8794, 0.0391], ["Ge", 0.8992, 0.6345, 0.044], ["Si", 0.9687, 0.2754, 0.9946], ["Ge", 0.281, 0.0035, 0.0023], ["Si", 0.0045, 0.7823, 0.0054], ["Ge", 0.2629, 0.478, 0.0067], ["Si", 0.4853, 0.2768, 0.9986], ["Ge", 0.7859, 0.985, 0.0006], ["Si", 0.4888, 0.7905, 0.9944], ["Ge", 0.7839, 0.5052, 0.0018], ["Sr", 0.66, 0.8174, 0.5313], ["Sr", 0.5095, 0.0887, 0.6966], ["O", 0.7106, 0.6744, 0.8874], ["O", 0.6363, 0.3797, 0.8608], ["Al", 0.4494, 0.834, 0.8081], ["Sr", 0.9217, 0.5081, 0.6079], ["O", 0.3827, 0.5097, 0.606], ["O", 0.7753, 0.2256, 0.8092], ["O", 0.502, 0.9742, 0.5427], ["Al", 0.0788, 0.2481, 0.5636], ["O", 0.1221, 0.0596, 0.8311], ["Sr", 0.8912, 0.7923, 0.9152], ["O", 0.1595, 0.3054, 0.8557], ["O", 0.7555, 0.4824, 0.7156], ["O", 0.2965, 0.4293, 0.7944], ["O", 0.9635, 0.9761, 0.533], ["Sr", 0.2127, 0.6194, 0.7692], ["Al", 0.116, 0.994, 0.5446], ["Sr", 0.9948, 0.2652, 0.7918], ["O", 0.5666, 0.6051, 0.6809], ["O", 0.0489, 0.0599, 0.4452], ["O", 0.8933, 0.1046, 0.6618], ["O", 0.5897, 0.1232, 0.8548], ["Al", 0.151, 0.6238, 0.9378], ["Al", 0.5156, 0.4537, 0.8831], ["O", 0.4655, 0.9646, 0.4542], ["Al", 0.7113, 0.5462, 0.669], ["Sr", 0.2436, 0.9126, 0.9053], ["O", 0.6125, 0.1212, 0.4288], ["O", 0.5692, 0.5433, 0.4464], ["O", 0.5118, 0.2073, 0.9587], ["O", 0.8036, 0.6707, 0.6543], ["O", 0.245, 0.4411, 0.7216], ["Sr", 0.7089, 0.0164, 0.7887], ["Sr", 0.7561, 0.2321, 0.6195], ["Sr", 0.2368, 0.0073, 0.7619], ["Sr", 0.843, 0.4632, 0.8952], ["O", 0.9342, 0.2886, 0.5801], ["O", 0.2396, 0.2414, 0.4565], ["Sr", 0.4289, 0.4409, 0.6743], ["Sr", 0.6371, 0.7108, 0.7429], ["Sr", 0.6277, 0.8006, 0.6385], ["Al", 0.2624, 0.4245, 0.8434], ["Sr", 0.1451, 0.4483, 0.4932], ["Sr", 0.7612, 0.5033, 0.4719], ["O", 0.182, 0.3696, 0.5623], ["O", 0.1472, 0.6042, 0.6004], ["O", 0.9575, 0.6158, 0.8311], ["O", 0.081, 0.8272, 0.6398], ["Al", 0.8855, 0.1223, 0.9222], ["O", 0.9904, 0.2012, 0.9541], ["O", 0.1226, 0.6051, 0.4241], ["Al", 0.9036, 0.4263, 0.7191], ["Sr", 0.2663, 0.2719, 0.9299], ["O", 0.8085, 0.2291, 0.8941], ["O", 0.3693, 0.8148, 0.853], ["O", 0.4571, 0.9895, 0.7985], ["Sr", 0.1149, 0.19, 0.6821], ["Sr", 0.8473, 0.164, 0.5163], ["O", 0.2201, 0.5894, 0.8468], ["O", 0.211, 0.7978, 0.4569], ["O", 0.0586, 0.2288, 0.5112], ["Sr", 0.976, 0.7278, 0.6948], ["O", 0.6024, 0.7942, 0.8143], ["O", 0.9607, 0.4549, 0.4478], ["O", 0.8931, 0.8647, 0.9871], ["O", 0.3674, 0.3623, 0.9903], ["O", 0.4922, 0.5988, 0.8578], ["Al", 0.2359, 0.4601, 0.5999], ["Al", 0.4456, 0.1054, 0.8332], ["O", 0.0502, 0.6257, 0.5248], ["O", 0.9485, 0.4832, 0.7654], ["O", 0.1267, 0.1027, 0.5841], ["O", 0.0782, 0.7347, 0.9674], ["Al", 0.0131, 0.9586, 0.8501], ["O", 0.735, 0.4332, 0.6343], ["O", 0.0768, 0.818, 0.8671], ["Al", 0.8697, 0.6034, 0.7891], ["O", 0.3929, 0.8942, 0.9793], ["O", 0.3434, 0.1974, 0.8072], ["O", 0.1778, 0.2165, 0.7499], ["O", 0.8604, 0.7392, 0.7593], ["O", 0.234, 0.067, 0.9584], ["Sr", 0.647, 0.3418, 0.7619], ["O", 0.9225, 0.268, 0.7222], ["Al", 0.3026, 0.3198, 0.7558], ["O", 0.1901, 0.4893, 0.9604], ["O", 0.3424, 0.7607, 0.6222], ["Sr", 0.3504, 0.8553, 0.5049], ["Al", 0.142, 0.1385, 0.4782], ["Sr", 0.5595, 0.0418, 0.9223], ["Al", 0.6373, 0.6618, 0.8403], ["Al", 0.5982, 0.0407, 0.5786], ["O", 0.5582, 0.5002, 0.9298], ["O", 0.3853, 0.3933, 0.4278], ["O", 0.2776, 0.6907, 0.9161], ["O", 0.7717, 0.5922, 0.9577], ["O", 0.1662, 0.8467, 0.5554], ["O", 0.5676, 0.878, 0.7036], ["O", 0.0312, 0.5984, 0.9051], ["O", 0.3684, 0.4006, 0.8807], ["Sr", 0.0039, 0.8033, 0.4858], ["Al", 0.0757, 0.6601, 0.8593], ["O", 0.5569, 0.7011, 0.5755], ["O", 0.3152, 0.6568, 0.5427], ["O", 0.7682, 0.0387, 0.9507], ["O", 0.9022, 0.9269, 0.8162], ["O", 0.2928, 0.0148, 0.6873], ["Sr", 0.3156, 0.9883, 0.6153], ["Al", 0.9477, 0.8752, 0.7691], ["O", 0.7207, 0.9387, 0.5874], ["O", 0.8815, 0.3881, 0.9817], ["O", 0.8933, 0.8927, 0.4266], ["O", 0.6972, 0.1521, 0.7257], ["Al", 0.3492, 0.6681, 0.8702], ["Al", 0.1555, 0.488, 0.6833], ["Al", 0.6365, 0.6315, 0.9324], ["O", 0.5248, 0.0703, 0.6236], ["O", 0.3411, 0.0999, 0.8754], ["Al", 0.2294, 0.1687, 0.8426], ["O", 0.7746, 0.731, 0.4678], ["O", 0.9978, 0.4906, 0.6826], ["O", 0.1983, 0.6425, 0.6812], ["O", 0.7459, 0.2845, 0.4631], ["Al", 0.1914, 0.7195, 0.6351], ["O", 0.5656, 0.7551, 0.9555], ["O", 0.094, 0.8296, 0.757], ["Al", 0.704, 0.2385, 0.8546], ["Sr", 0.9333, 0.9585, 0.6102], ["Sr", 0.4997, 0.1485, 0.4986], ["O", 0.9563, 0.0063, 0.8963], ["Al", 0.4119, 0.6533, 0.5852], ["O", 0.8975, 0.0018, 0.7409], ["Al", 0.8462, 0.1248, 0.7112], ["Sr", 0.3714, 0.802, 0.6992], ["O", 0.2204, 0.0384, 0.5083], ["O", 0.6563, 0.1682, 0.553], ["Al", 0.1635, 0.6867, 0.5534], ["O", 0.7181, 0.5773, 0.8046], ["O", 0.385, 0.756, 0.7685], ["O", 0.4448, 0.2958, 0.7313], ["O", 0.1978, 0.3899, 0.6449]]}, "structure_after_r2scan": {"lattice_angstrom": [[11.106, 0.0, 0.0], [0.0, 11.106, 0.0], [0.0, 0.0, 33.882]], "sites_fractional": [["Si", 0.9829, 0.9892, 0.4046], ["Ge", 0.2778, 0.2762, 0.4079], ["Si", 0.0189, 0.5066, 0.4058], ["Ge", 0.2114, 0.7339, 0.4076], ["Si", 0.52, 0.0061, 0.4144], ["Ge", 0.7168, 0.2335, 0.4123], ["Si", 0.487, 0.4824, 0.4112], ["Ge", 0.7722, 0.7724, 0.4131], ["Si", 0.1259, 0.3721, 0.3665], ["Ge", 0.3835, 0.1176, 0.3715], ["Si", 0.1127, 0.8737, 0.3648], ["Ge", 0.3793, 0.6292, 0.373], ["Si", 0.6116, 0.3707, 0.3683], ["Ge", 0.8697, 0.1322, 0.3698], ["Si", 0.6229, 0.8741, 0.3716], ["Ge", 0.8767, 0.6243, 0.3696], ["Si", 0.0008, 0.248, 0.3278], ["Ge", 0.2475, 0.0006, 0.3284], ["Si", 0.9967, 0.7462, 0.3259], ["Ge", 0.2516, 0.5046, 0.3283], ["Si", 0.4991, 0.244, 0.3272], ["Ge", 0.7458, 0.0002, 0.3286], ["Si", 0.5022, 0.7494, 0.3295], ["Ge", 0.7439, 0.4976, 0.329], ["Si", 0.1223, 0.125, 0.2868], ["Ge", 0.3778, 0.375, 0.2868], ["Si", 0.1223, 0.625, 0.2868], ["Ge", 0.3778, 0.875, 0.2868], ["Si", 0.6223, 0.125, 0.2868], ["Ge", 0.8778, 0.375, 0.2868], ["Si", 0.6223, 0.625, 0.2868], ["Ge", 0.8778, 0.875, 0.2868], ["Si", 0.0027, 0.0, 0.2458], ["Ge", 0.2472, 0.25, 0.2458], ["Si", 0.0027, 0.5, 0.2458], ["Ge", 0.2472, 0.75, 0.2458], ["Si", 0.5027, 0.0, 0.2458], ["Ge", 0.7472, 0.25, 0.2458], ["Si", 0.5027, 0.5, 0.2458], ["Ge", 0.7472, 0.75, 0.2458], ["Si", 0.1223, 0.375, 0.2049], ["Ge", 0.3778, 0.125, 0.2049], ["Si", 0.1223, 0.875, 0.2049], ["Ge", 0.3778, 0.625, 0.2049], ["Si", 0.6223, 0.375, 0.2049], ["Ge", 0.8778, 0.125, 0.2049], ["Si", 0.6223, 0.875, 0.2049], ["Ge", 0.8778, 0.625, 0.2049], ["Si", 0.0027, 0.25, 0.1639], ["Ge", 0.2472, 0.0, 0.1639], ["Si", 0.0027, 0.75, 0.1639], ["Ge", 0.2472, 0.5, 0.1639], ["Si", 0.5027, 0.25, 0.1639], ["Ge", 0.7472, 0.0, 0.1639], ["Si", 0.5027, 0.75, 0.1639], ["Ge", 0.7472, 0.5, 0.1639], ["Si", 0.1223, 0.125, 0.1229], ["Ge", 0.3778, 0.375, 0.1229], ["Si", 0.1223, 0.625, 0.1229], ["Ge", 0.3778, 0.875, 0.1229], ["Si", 0.6223, 0.125, 0.1229], ["Ge", 0.8778, 0.375, 0.1229], ["Si", 0.6223, 0.625, 0.1229], ["Ge", 0.8778, 0.875, 0.1229], ["Si", 0.0043, 0.0056, 0.0819], ["Ge", 0.2469, 0.2437, 0.082], ["Si", 0.0085, 0.4938, 0.0828], ["Ge", 0.2466, 0.7499, 0.0821], ["Si", 0.5097, 0.9981, 0.082], ["Ge", 0.7425, 0.253, 0.0804], ["Si", 0.503, 0.5043, 0.0798], ["Ge", 0.7495, 0.747, 0.0812], ["Si", 0.1123, 0.3577, 0.0399], ["Ge", 0.3941, 0.1319, 0.0431], ["Si", 0.1335, 0.8875, 0.0422], ["Ge", 0.3744, 0.6309, 0.0384], ["Si", 0.6258, 0.3853, 0.0363], ["Ge", 0.8792, 0.13, 0.0404], ["Si", 0.6238, 0.8714, 0.0384], ["Ge", 0.8987, 0.6311, 0.0438], ["Si", 0.9629, 0.2677, 0.9934], ["Ge", 0.2806, 0.9969, 0.0014], ["Si", 0.0037, 0.7746, 0.004], ["Ge", 0.257, 0.4717, 0.0053], ["Si", 0.4833, 0.2737, 0.9984], ["Ge", 0.7833, 0.976, 0.0002], ["Si", 0.4781, 0.7746, 0.9975], ["Ge", 0.785, 0.5027, 0.0014], ["Sr", 0.6327, 0.8045, 0.5252], ["Sr", 0.4957, 0.0611, 0.6936], ["O", 0.6883, 0.7238, 0.8941], ["O", 0.6225, 0.3477, 0.8464], ["Al", 0.4491, 0.8131, 0.8056], ["Sr", 0.9086, 0.4664, 0.6139], ["O", 0.3542, 0.4913, 0.6031], ["O", 0.7757, 0.1859, 0.807], ["O", 0.4629, 0.9565, 0.5462], ["Al", 0.0565, 0.229, 0.5613], ["O", 0.117, 0.0512, 0.8299], ["Sr", 0.8935, 0.7818, 0.9145], ["O", 0.1694, 0.2921, 0.8583], ["O", 0.7309, 0.4511, 0.7165], ["O", 0.2878, 0.408, 0.7927], ["O", 0.947, 0.9668, 0.5291], ["Sr", 0.206, 0.6056, 0.7695], ["Al", 0.0994, 0.9799, 0.5416], ["Sr", 0.9854, 0.2371, 0.7907], ["O", 0.5482, 0.5747, 0.6779], ["O", 0.0468, 0.0537, 0.4415], ["O", 0.8716, 0.0824, 0.6597], ["O", 0.5869, 0.0946, 0.8531], ["Al", 0.1459, 0.612, 0.9349], ["Al", 0.5294, 0.4389, 0.8745], ["O", 0.4675, 0.9504, 0.4547], ["Al", 0.6923, 0.5132, 0.6695], ["Sr", 0.2485, 0.898, 0.9056], ["O", 0.6114, 0.1148, 0.4291], ["O", 0.5689, 0.5346, 0.4454], ["O", 0.5069, 0.2051, 0.9578], ["O", 0.7842, 0.636, 0.6534], ["O", 0.24, 0.431, 0.7188], ["Sr", 0.7087, 0.9842, 0.7884], ["Sr", 0.728, 0.2019, 0.6175], ["Sr", 0.2328, 0.9992, 0.7608], ["Sr", 0.8265, 0.4402, 0.8962], ["O", 0.9099, 0.2609, 0.5776], ["O", 0.2372, 0.2328, 0.4569], ["Sr", 0.4146, 0.4121, 0.67], ["Sr", 0.6139, 0.6941, 0.737], ["Sr", 0.6044, 0.7571, 0.6326], ["Al", 0.2678, 0.411, 0.8426], ["Sr", 0.1337, 0.4382, 0.4927], ["Sr", 0.7663, 0.5003, 0.4696], ["O", 0.1538, 0.3545, 0.5615], ["O", 0.1165, 0.5877, 0.5969], ["O", 0.022, 0.6211, 0.8126], ["O", 0.054, 0.8111, 0.6355], ["Al", 0.8783, 0.1111, 0.921], ["O", 0.9808, 0.1934, 0.9526], ["O", 0.1254, 0.5981, 0.4207], ["Al", 0.8802, 0.4, 0.7233], ["Sr", 0.276, 0.2639, 0.9282], ["O", 0.7955, 0.2143, 0.8925], ["O", 0.3744, 0.7991, 0.8517], ["O", 0.4543, 0.9681, 0.7952], ["Sr", 0.0959, 0.1602, 0.6801], ["Sr", 0.828, 0.1516, 0.5123], ["O", 0.2345, 0.5752, 0.847], ["O", 0.1944, 0.798, 0.4538], ["O", 0.0438, 0.2157, 0.5086], ["Sr", 0.9542, 0.713, 0.6918], ["O", 0.6047, 0.7744, 0.8093], ["O", 0.9623, 0.4483, 0.4447], ["O", 0.8931, 0.8587, 0.9861], ["O", 0.3705, 0.3649, 0.9888], ["O", 0.5042, 0.5921, 0.857], ["Al", 0.2059, 0.445, 0.599], ["Al", 0.4425, 0.0803, 0.8315], ["O", 0.0187, 0.6121, 0.5197], ["O", 0.9097, 0.4456, 0.7719], ["O", 0.1108, 0.0858, 0.5815], ["O", 0.0717, 0.7212, 0.9653], ["Al", 0.0125, 0.9462, 0.8492], ["O", 0.7129, 0.4001, 0.6348], ["O", 0.0818, 0.8103, 0.8673], ["Al", 0.8807, 0.59, 0.7932], ["O", 0.3914, 0.8833, 0.9797], ["O", 0.3395, 0.1726, 0.8057], ["O", 0.1669, 0.2028, 0.7465], ["O", 0.8541, 0.7145, 0.7591], ["O", 0.237, 0.0586, 0.9568], ["Sr", 0.63, 0.2989, 0.7608], ["O", 0.9029, 0.2406, 0.7222], ["Al", 0.2902, 0.3066, 0.752], ["O", 0.1847, 0.4788, 0.9585], ["O", 0.3133, 0.7421, 0.6167], ["Sr", 0.3301, 0.8327, 0.5041], ["Al", 0.133, 0.1298, 0.4765], ["Sr", 0.5569, 0.0353, 0.9219], ["Al", 0.6484, 0.6724, 0.846], ["Al", 0.5767, 0.0197, 0.5766], ["O", 0.613, 0.4804, 0.9161], ["O", 0.3797, 0.3908, 0.4265], ["O", 0.2773, 0.6778, 0.9154], ["O", 0.7758, 0.594, 0.9578], ["O", 0.1416, 0.8283, 0.5498], ["O", 0.5384, 0.8454, 0.6942], ["O", 0.03, 0.5891, 0.8992], ["O", 0.3799, 0.3943, 0.879], ["Sr", 0.9868, 0.7967, 0.4826], ["Al", 0.0904, 0.6537, 0.8557], ["O", 0.5209, 0.6831, 0.5672], ["O", 0.2794, 0.629, 0.5379], ["O", 0.7641, 0.0309, 0.9506], ["O", 0.908, 0.9045, 0.8143], ["O", 0.276, 0.9991, 0.6835], ["Sr", 0.3053, 0.9743, 0.6111], ["Al", 0.9475, 0.8502, 0.767], ["O", 0.6935, 0.9111, 0.5842], ["O", 0.8771, 0.3819, 0.9805], ["O", 0.8866, 0.8903, 0.4228], ["O", 0.6809, 0.114, 0.7254], ["Al", 0.3578, 0.6538, 0.8707], ["Al", 0.1351, 0.4718, 0.684], ["Al", 0.6391, 0.6265, 0.9322], ["O", 0.5144, 0.0714, 0.6212], ["O", 0.3413, 0.0814, 0.8747], ["Al", 0.2296, 0.154, 0.8427], ["O", 0.7636, 0.7301, 0.4639], ["O", 0.978, 0.4721, 0.6893], ["O", 0.1706, 0.6265, 0.677], ["O", 0.7514, 0.2853, 0.4594], ["Al", 0.1637, 0.7031, 0.6312], ["O", 0.5402, 0.7093, 0.9608], ["O", 0.0945, 0.8184, 0.7512], ["Al", 0.6992, 0.211, 0.8505], ["Sr", 0.9096, 0.9423, 0.606], ["Sr", 0.4592, 0.1275, 0.5007], ["O", 0.9481, 0.9967, 0.8941], ["Al", 0.3791, 0.6325, 0.5799], ["O", 0.8864, 0.9702, 0.7374], ["Al", 0.8302, 0.0964, 0.7099], ["Sr", 0.3355, 0.7856, 0.6972], ["O", 0.2095, 0.0276, 0.5068], ["O", 0.6353, 0.1372, 0.5469], ["Al", 0.1303, 0.6685, 0.5498], ["O", 0.7704, 0.5826, 0.8313], ["O", 0.387, 0.7345, 0.7657], ["O", 0.4297, 0.2719, 0.7276], ["O", 0.1608, 0.3755, 0.6433]]}, "definitions": "The barrier for holes is the channel's valence edge less the insulator's, and that for electrons is the insulator's conduction edge less the channel's. By our own rule, the glass's valence edge passes over one filled level for every 20 anions, which in oxides usually puts it 0.2 to 0.7 eV under the highest, and with nitrogen can put it further. Its conduction edge passes over up to as many empty levels that are spread over fewer than ten atoms.", "run_times": ["r²SCAN and HSE06 on the channel's crystal in our DFT code (8 atoms): 40 s on 16 vCPUs (AMD EPYC).", "melt, quench and vibrations of the glass with PET-MAD, 6 runs (108 atoms): 1,453 to 2,055 s each on 4 vCPUs (AMD EPYC).", "r²SCAN relaxation of the glass in our DFT code, 6 runs (108 atoms): 130 to 742 s each on 16 vCPUs (AMD EPYC).", "levels of the glass in our DFT code, once with HSE06 and twice with dielectric-dependent PBE0, 6 runs (108 atoms): 203 to 327 s each on 16 vCPUs (AMD EPYC).", "melt and quench of the insulator on the channel with PET-MAD, 10 runs (230 atoms): 912 to 2,206 s each on 16 vCPUs (AMD EPYC).", "r²SCAN relaxation of the stack in our DFT code, 10 runs (230 atoms): 194 to 868 s each on 16 vCPUs (AMD EPYC, Intel Xeon)."]}